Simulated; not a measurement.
{"guest": "Si", "face": "tetragonal MoSi₂(110)", "about": "Si in place of Mo, from the face inwards. That bears on whether it gathers at the face of a growing film of MoSi2, or is buried in it. The face was cut from the crystal with a = 3.22, c = 7.87 Å, with Mo and Si outermost.", "method": "Plane-wave PAW DFT in VASP 6.6.1, with its usual datasets at 450 eV. rev-vdW-DF2 made the structures, from the proposals of the learned potential PET-MAD. RPBE, BEEF-vdW and r²SCAN+rVV10 are single points on those, with all lengths scaled to each one's own lattice. The face is an ideal one, in a small cell with no other defect, and energies are electronic unless they say otherwise. The slab is Mo18Si36, 11.4 Å thick with its lowest 18 atoms held, in a cell of 0.54 nm² by 24.9 Å. Its k-mesh is 3×3 for structures and 5×5 for energies, which are extrapolated from a Gaussian smearing of 0.2 eV, and have a dipole correction. The slab's runs have no spin, and each state was tested for a magnet from one start in rev-vdW-DF2. Against rev-vdW-DF2's, lengths are +0.5% in RPBE, +0.0% in BEEF-vdW, -0.5% in r²SCAN+rVV10. The guest is counted from solid Si, and the atom that it replaces from solid Mo, which needn't be in equilibrium with this compound.", "search": "One Mo atom was replaced in each of 3 of its planes. At each site, PET-MAD relaxed 32 starts up to 1.5 Å off the site, and DFT the lowest one or two that stayed within 2.4 Å of it and left the other atoms on theirs. Any structure in which whole planes of the film had slid was set aside, even if lower, since these values are for the unfaulted film. The guest may be lower between the atoms, on top of the face, or where a neighbour has filled the site, none of which is sought here, and nor is any barrier.", "known_errors": ["Our check against measurements, mostly quoted ones, had only lone atoms in pure metals, with no halogen and only two on a lattice site. It added the interstitials' zero-point energies. For the deepest H's energy against the enthalpy of solution in the bulk, in 14 cases (H), rev-vdW-DF2 was off by a mean 0.11 eV (24% of their mean size), and by 21% in the changes between them, which met our mark. The first figure is 42% in RPBE, 52% in BEEF-vdW and 23% in r²SCAN+rVV10. For the face's state against the deepest, beside the enthalpy of segregation, in 15 cases (C, S, Si and H), rev-vdW-DF2 was off by a mean 0.29 eV (23% of their mean size), and by 56% in the changes between them, which missed our mark. The first figure is 25% in RPBE, 25% in BEEF-vdW and 30% in r²SCAN+rVV10. Those on a lattice site were off by 0.70 eV (50%) and 0.75 eV (79%), against measurements that we had marked beforehand as weak.", "In random samples, the differences between a case's states and tops moved by a mean 0.01 eV (1% of their mean size) and at most 0.10 eV, in 174 cases, with two more k-points each way in rev-vdW-DF2. Lone atoms' formation energies then moved by a mean 0.01 eV (1% of their mean size) and at most 0.14 eV, in 171 cases. The Bader charges' grid wasn't tested.", "Our DFT code, a second code with its own datasets, differed on the energies between states and tops by a mean 0.02 eV (1% of their mean size) and at most 0.14 eV, in 122 cases, and in r²SCAN+rVV10 by a mean 0.02 eV (1% of their mean size) and at most 0.15 eV, in 122 cases. It didn't repeat the formation energies.", "On lattice sites, a larger slab moved those differences in rev-vdW-DF2 by a mean 0.11 eV (13% of their mean size) and at most 0.53 eV, in 18 cases, and the formation energies by a mean 0.09 eV (5% of their mean size) and at most 0.59 eV, in 20 cases.", "Between the atoms, a larger slab moved those differences in rev-vdW-DF2 by a mean 0.08 eV (4% of their mean size) and at most 0.37 eV, in 9 cases, and the formation energies by a mean 0.05 eV (4% of their mean size) and at most 0.20 eV, in 9 cases.", "With three times the starts, on the same potential, 1 of 119 states and 1 of 15 tops were new or over 0.05 eV lower."], "sites": [{"site_under_the_outermost_atoms_Å": 0.1, "the_guest_lies": "in the site", "formation_energy_eV": {"rev-vdW-DF2": 1.47, "RPBE": 1.59, "BEEF-vdW": 1.65, "r²SCAN+rVV10": 1.84, "range": "0.37 eV, 23% of their mean size", "signs": "agree"}, "energy_over_that_at_4.6_Å_eV": {"rev-vdW-DF2": -2.94, "RPBE": -2.87, "BEEF-vdW": -2.96, "r²SCAN+rVV10": -3.21, "range": "0.34 eV, 11% of their mean size", "signs": "agree"}, "in_rev-vdW-DF2": {"move_off_the_site_Å": 0.09, "height_over_the_clean_face's_outermost_atoms_Å": -0.19, "nearest_neighbours_Å": {"Si": [2.54, 2.54, 2.69, 2.7, 2.7, 2.71, 2.72, 2.72], "Mo": [3.05, 3.07]}, "bader_charge_e": -0.08, "largest_move_of_a_film_atom_Å": 0.13, "it_and_its_neighbours_Å": "Si 0.00 0.00 -0.19; Si 0.65 -1.16 -2.35; Si -0.68 1.15 -2.35; Si -1.35 2.32 0.00; Si 1.33 -2.33 0.00; Si 2.69 0.06 0.07; Si 1.40 2.30 0.07; Si -1.42 -2.30 0.06; Si -2.71 -0.07 0.06; Mo 1.94 1.12 -2.26; Mo -1.96 -1.13 -2.26"}}, {"site_under_the_outermost_atoms_Å": 2.3, "the_guest_lies": "beside or over the vacancy, rather than in it", "formation_energy_eV": {"rev-vdW-DF2": 3.48, "RPBE": 3.57, "BEEF-vdW": 3.75, "r²SCAN+rVV10": 4.12, "range": "0.64 eV, 17% of their mean size", "signs": "agree"}, "energy_over_that_at_4.6_Å_eV": {"rev-vdW-DF2": -0.93, "RPBE": -0.89, "BEEF-vdW": -0.87, "r²SCAN+rVV10": -0.93, "range": "0.06 eV, 7% of their mean size", "signs": "agree"}, "in_rev-vdW-DF2": {"move_off_the_site_Å": 0.81, "height_over_the_clean_face's_outermost_atoms_Å": -1.49, "nearest_neighbours_Å": {"Si": [2.51, 2.51, 2.72, 2.75, 2.76, 2.76, 2.77, 2.77], "Mo": [2.6, 2.6]}, "bader_charge_e": 0.01, "largest_move_of_a_film_atom_Å": 0.61, "it_and_its_neighbours_Å": "Si 0.00 0.00 -1.49; Si -0.69 1.20 0.59; Si 0.71 -1.23 0.58; Mo 1.94 1.10 -0.14; Mo -1.92 -1.13 -0.15; Si -1.31 2.28 -2.19; Si 1.33 -2.31 -2.19; Si 1.37 2.26 -2.29; Si -2.64 -0.06 -2.29; Si 2.65 0.02 -2.29; Si -1.35 -2.29 -2.29"}}, {"site_under_the_outermost_atoms_Å": 4.6, "the_guest_lies": "in the site", "formation_energy_eV": {"rev-vdW-DF2": 4.41, "RPBE": 4.46, "BEEF-vdW": 4.61, "r²SCAN+rVV10": 5.05, "range": "0.64 eV, 14% of their mean size", "signs": "agree"}, "in_rev-vdW-DF2": {"move_off_the_site_Å": 0.56, "height_over_the_clean_face's_outermost_atoms_Å": -4.0, "nearest_neighbours_Å": {"Si": [2.47, 2.47, 2.7, 2.7, 2.71, 2.71, 2.71, 2.71], "Mo": [2.79, 2.79]}, "bader_charge_e": -0.04, "largest_move_of_a_film_atom_Å": 0.31, "it_and_its_neighbours_Å": "Si 0.00 0.00 -4.00; Si 0.69 -1.19 -1.95; Si -0.69 1.19 -1.95; Si -1.33 2.30 -4.50; Si 1.33 -2.30 -4.50; Si -2.66 -0.04 -4.55; Si -1.37 -2.28 -4.55; Si 1.37 2.28 -4.55; Si 2.66 0.04 -4.55; Mo -1.92 -1.11 -2.31; Mo 1.92 1.11 -2.31"}}], "doubts": ["Some of these results are doubtful; see the notes after them."], "notes_on_the_results": {"doubts": ["The state at 2.3 Å isn't the lowest that was found. A structure with one of the film's atoms moved by over 1.5 Å lies 0.15 eV lower, in rev-vdW-DF2 on the structures' mesh, and such structures weren't sought for themselves."]}, "run_times": ["rev-vdW-DF2 single points on a crystal at several volumes in VASP, 3 runs (1 to 3 atoms): 353 to 444 s each on 16 vCPUs (AMD EPYC).", "RPBE single points on a crystal at several volumes in VASP, 3 runs (1 to 3 atoms): 23 to 72 s each on 16 vCPUs (AMD EPYC).", "BEEF-vdW single points on a crystal at several volumes in VASP, 3 runs (1 to 3 atoms): 395 to 454 s each on 16 vCPUs (AMD EPYC).", "r²SCAN+rVV10 single points on a crystal at several volumes in VASP, 3 runs (1 to 3 atoms): 94 to 568 s each on 16 vCPUs (AMD EPYC).", "a search with the learned potential PET-MAD, 4 runs (54 atoms): 46 to 64 s each on 16 vCPUs (AMD EPYC).", "rev-vdW-DF2 relaxation of a slab in VASP, with the learned potential PET-MAD choosing the steps, 6 runs (54 atoms): 353 to 736 s each on 16 vCPUs (AMD EPYC, Intel Xeon).", "rev-vdW-DF2 single point on a slab in VASP, with Bader's charges by critic2, 4 runs (54 atoms): 416 to 613 s each on 16 vCPUs (AMD EPYC, Intel Xeon).", "RPBE, BEEF-vdW and r²SCAN+rVV10 single points on a slab in VASP, 4 runs (54 atoms): 2,159 to 2,763 s each on 16 vCPUs (AMD EPYC, Intel Xeon).", "rev-vdW-DF2 test for spin in VASP, 4 runs (54 atoms): 876 to 5,850 s each on 16 vCPUs (AMD EPYC, Intel Xeon)."]}